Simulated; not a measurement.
{"formula": "LiGaCr4Se8", "space_group": "F-43m", "property": "band gap", "method": {"name": "HSE06, without phonons or spin–orbit coupling", "program": "dft", "known_error": "In our tests on 44 magnetic insulators of 3d metals, HSE06 missed the measured gap, mostly an edge of absorption, by 0.7 eV on average, and was usually too wide."}, "notes": ["The least direct gap is taken within one spin.", "HSE06 can open a false gap in a magnetic chalcogenide, pnictide or intermetallic compound of V, Cr, Fe, Co or Ni that is really a metal, or make a real gap far too wide: in one of our tests three times the measured one.", "The remaining notes are on the crystal's structure and ground state.", "r²SCAN can choose the wrong magnetic order, or give one to a crystal that really has none."], "caution": "The crystal's structure or ground state is in some doubt; see the notes after the results.", "structure": {"cell": {"a": 10.572}, "sites": [["Li", "4a", 0, 0, 0], ["Ga", "4c", 0.25, 0.25, 0.25], ["Cr", "16e", 0.6295, 0.6295, 0.6295], ["Se", "16e", 0.3839, 0.3839, 0.3839], ["Se", "16e", 0.8646, 0.8646, 0.8646]], "relaxed_in": "r²SCAN", "starting_structure": "a calculated one, made by putting other elements into a structure from the Materials Project or the Crystallography Open Database and relaxing it with the learned potential PET-OMat"}, "values": {"band_gap_eV": 0.69, "gap_type": "between opposite spins", "valence_top_at": "Γ", "conduction_bottom_at": "Γ", "least_direct_gap_eV": 0.88, "least_direct_gap_at": "Γ"}, "ground_state": {"method": "r²SCAN", "program": "dft", "energy_above_hull_meV_per_atom": 0, "band_gap_eV": 0.34, "magnetic_order": "ferromagnetic"}, "notes_on_the_results": {"notes": ["The valence top is in the majority spin, and the conduction bottom in the other.", "The remaining notes are on the crystal's structure and ground state.", "The gap depends on the magnetic order: on the k-points of the final runs in r²SCAN, an order with opposed spins at +2.0 meV per Cr has a gap about 0.6 eV wider than the given order's."]}, "run_times": {"this_property": ["HSE06 single point with band energies, 2 runs (14 atoms, 3×3×3 k-mesh, bands at 3 k-points, spin-polarised): 37 to 43 s each on 16 vCPUs (AMD EPYC).", "PBEsol+U single point, 6 runs (14 atoms, 2×2×2 k-mesh, spin-polarised): 9 to 16 s each on 4 vCPUs (Intel Xeon), summing to 80 s.", "PBEsol+U search for the lowest filling of the orbitals (14 atoms, 2×2×2 k-mesh, spin-polarised, light settings): 11 s on 4 vCPUs (Intel Xeon).", "Together these used 27 vCPU-minutes."]}}